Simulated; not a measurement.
{"material": "amorphous SiO₂/largely crystalline HfO₂ with an oxide layer of 75% Al and 25% Ac", "family": "dipole layers between amorphous silica and largely crystalline hafnia", "design": {"dopant": "Ac", "codopant": "Al", "share": 75}, "added_cations_1e14_per_cm2": {"Ac": 1.81, "Al": 5.44}, "method": "Learned potentials made this structure. NEP89 quenched the two films, and PET-MAD relaxed them, and then, with every mass set to 25 u, melted the middle of the stack at 5000 K, held it at 3200 K for 4.5 ps, cooled it to 1400 K in 9 ps and then to 100 K, and relaxed it. r²SCAN at 500 eV (PAW, Γ point, dipole correction) then relaxed it for up to 12 steps, towards 0.12 eV/Å. Atoms tagged 0 stayed where the potentials put them, and those tagged 2 moved as one body. The undoped stacks' and crystalline oxides' values were calculated beforehand in the DFT code, with the same PAW files. A threshold shift is the vacuum step of a blank, which is the same stack with a layer of HfO₂, less this stack's.", "check_against_measurements": "This method missed its check: for six elements, differences between mean shifts were 0.32 V off, where 0.25 was allowed and predicting no change gives 0.44. That supports a large change's direction, and not its size. The other quantities are unchecked. No measured shift was compared for Ac. Measured with Al alone, in other stacks: +40 mV for each 10¹⁴/cm² (Suarez-Segovia et al., IEEE Electron Device Letters), and +0.12 V for 0.56 nm of its oxide (Zheng et al., IEEE Transactions on Electron Devices, 2022).", "limits": "There is no silicon channel, gate metal or fixed charge, and the layer was put at the interface by hand. The potentials have no explicit long-range electrostatics. PET-MAD's energies favour large dipoles more than r²SCAN's do, so it probably exaggerates differences between layers. The slab's free faces can set its gap. The melt's height is fixed by an assumed volume for each oxide, which the added thickness mostly repeats.", "note": "This is one small glass. Its step scatters from glass to glass by 0.6 to 1.2 V, depending on the layer, so only the mean of many is a prediction. A state's shares are as the DFT code divides it among the atoms, and another division would give other shares.", "zero_of_the_shifts": "The blank only adds HfO₂ to HfO₂, which should shift nothing, yet its vacuum step lies 0.26 ± 0.05 V from that of the stack with no layer, for an unknown cause. So the zero of these shifts is unsure by about that much, and those from the blank were mostly more negative than the measured ones. This layer's mean shift is negative from the blank and positive from the stack with no layer, so the calculation doesn't show which way it moves a threshold.", "threshold_shift_of_all_cells_V": {"mean": -0.082, "standard_error": 0.082, "cells": 128, "mean_from_the_stack_with_no_layer": 0.183}, "r2SCAN": {"vacuum_step_hafnia_less_silica_eV": -1.65, "slab_gap_eV": 4.016, "highest_filled_state_shares": {"Si": 0.04, "O": 0.95, "Hf": 0.0, "Al": 0.01, "Ac": 0.0}, "lowest_empty_state_shares": {"Si": 0.0, "O": 0.39, "Hf": 0.6, "Al": 0.0, "Ac": 0.0}, "threshold_shift_V": 0.17, "largest_force_left_eV_per_angstrom": 0.512, "dopants": {"Ac": {"effective_coordination_number": 7.74, "oxygen_bond_angstrom": 2.606, "share_of_its_oxygens_on_Si": 0.36, "share_of_its_oxygens_on_Hf": 0.71}, "Al": {"effective_coordination_number": 4.27, "oxygen_bond_angstrom": 1.826, "share_of_its_oxygens_on_Si": 0.41, "share_of_its_oxygens_on_Hf": 0.59}}, "Si_O_Si_bridges": 43, "oxygens_on_one_Si": 10, "O_O_bonds": 0}, "structure_from_the_learned_potentials": {"cell_angstrom": [10.5, 10.5, 29.0], "elements": "Si O Si O O O O O O Si O O Si O O O Si O O O Si O O O Si O O O O O Si O Si Si Si Si Si Si O O O O O Si Si O O O Si O O Si O Si Si O O Si O Si O O O O Si O O O O O Si O O Hf O O O O O O O O Hf Hf O Hf O O Hf O O O O O O O O O Hf Hf Hf Hf Hf Hf Hf O Hf O O O O O Hf Hf Hf Hf O O O Hf O O O Hf O O O Hf O O O O O Hf Hf O O O O Hf O Hf O O Al O O O Al Ac Al O Al O Al Ac O O O O Al O O O", "tags": "00101001100001000111111100000101000011100011011011010110011001000110111021122122111211212121211222121211122111121121221122221122221212211212122111111111111111111111", "positions_angstrom": [[4.132, 8.754, 6.108], [2.688, 8.373, 5.406], [8.857, 10.442, 12.524], [7.721, 10.191, 6.469], [8.309, 8.921, 12.312], [3.812, 10.216, 6.716], [1.936, 1.716, 6.226], [3.809, 3.316, 10.187], [9.54, 8.215, 15.894], [5.612, 3.394, 6.82], [0.353, 2.418, 8.316], [10.269, 0.332, 6.822], [8.254, 7.881, 8.643], [9.559, 2.739, 10.531], [8.756, 3.938, 8.078], [3.432, 5.638, 8.526], [9.342, 2.672, 8.909], [1.536, 2.054, 10.701], [2.395, 7.281, 12.284], [5.32, 1.419, 12.919], [3.696, 8.036, 11.659], [5.699, 5.078, 10.818], [6.337, 2.66, 10.845], [1.466, 6.169, 10.139], [0.407, 1.832, 6.778], [3.043, 1.366, 8.496], [9.001, 9.326, 8.626], [4.945, 4.82, 6.396], [0.233, 7.231, 5.727], [10.205, 7.352, 11.637], [9.237, 6.753, 6.166], [3.398, 7.969, 10.044], [8.638, 3.799, 6.451], [2.546, 6.866, 9.151], [3.883, 5.871, 6.971], [1.753, 7.31, 6.253], [1.077, 6.464, 11.693], [6.69, 2.108, 12.327], [3.754, 0.825, 10.888], [9.83, 2.774, 5.95], [2.514, 5.866, 6.076], [5.71, 3.415, 8.424], [7.671, 0.903, 12.033], [0.484, 8.469, 15.25], [7.04, 8.724, 6.25], [7.223, 3.229, 13.373], [9.187, 0.224, 14.054], [8.46, 1.379, 8.432], [5.389, 3.662, 10.019], [10.107, 0.303, 11.508], [4.424, 7.41, 6.996], [8.613, 7.525, 11.599], [5.634, 8.903, 5.446], [6.072, 6.047, 12.074], [0.136, 1.875, 11.502], [9.16, 6.843, 7.789], [8.917, 5.226, 5.738], [2.97, 1.93, 10.009], [7.983, 7.425, 10.118], [3.354, 1.25, 6.927], [6.888, 8.104, 7.771], [0.696, 5.197, 12.594], [7.098, 3.296, 6.154], [4.581, 2.198, 6.416], [8.854, 0.055, 7.582], [3.027, 1.069, 13.673], [3.933, 9.441, 12.501], [1.863, 7.658, 7.873], [7.692, 6.331, 12.241], [5.128, 7.327, 11.921], [3.964, 0.604, 12.455], [8.114, 7.74, 5.503], [9.036, 1.35, 23.54], [6.33, 1.313, 17.616], [7.798, 2.911, 17.864], [6.227, 1.347, 23.59], [9.037, 4.852, 23.537], [7.744, 8.274, 19.826], [1.297, 3.098, 21.778], [3.793, 8.348, 23.541], [4.989, 9.744, 17.601], [2.695, 6.351, 17.896], [1.403, 8.104, 18.457], [10.332, 10.096, 23.166], [1.652, 8.205, 16.444], [4.008, 3.066, 19.38], [3.788, 1.354, 23.536], [0.494, 1.684, 16.056], [7.665, 1.349, 22.067], [5.109, 1.256, 19.283], [3.828, 6.597, 21.581], [2.067, 10.026, 18.315], [9.043, 8.35, 23.54], [2.629, 3.478, 17.885], [6.69, 7.663, 15.837], [3.784, 4.852, 23.541], [6.226, 4.848, 23.591], [3.822, 3.105, 21.581], [6.635, 4.709, 18.023], [5.082, 6.598, 23.167], [6.407, 8.347, 18.027], [2.416, 4.85, 22.065], [9.101, 2.876, 19.399], [9.112, 6.693, 19.454], [4.152, 6.486, 19.483], [6.548, 3.099, 21.777], [10.334, 6.599, 23.162], [0.396, 6.184, 18.761], [7.6, 10.115, 17.885], [7.846, 1.326, 20.011], [10.17, 8.561, 19.263], [9.074, 3.097, 21.583], [2.558, 6.321, 15.813], [1.401, 1.686, 17.78], [7.664, 4.849, 22.066], [3.825, 10.142, 19.376], [9.076, 10.097, 21.583], [0.978, 4.849, 23.588], [6.755, 4.994, 15.94], [8.887, 10.156, 19.439], [0.977, 1.348, 23.594], [6.234, 8.35, 23.592], [6.551, 10.098, 21.775], [5.077, 3.099, 23.164], [5.484, 6.493, 17.866], [5.68, 1.233, 15.831], [6.552, 6.6, 21.78], [5.084, 10.097, 23.165], [1.301, 10.099, 21.778], [3.827, 10.095, 21.584], [8.144, 6.56, 17.698], [9.077, 6.6, 21.58], [5.273, 4.756, 19.669], [2.42, 8.35, 22.067], [2.413, 1.349, 22.067], [0.301, 3.525, 18.648], [2.666, 4.874, 19.99], [1.303, 6.6, 21.773], [1.339, 4.798, 15.421], [10.328, 3.097, 23.167], [2.661, 1.474, 19.885], [7.669, 8.349, 22.068], [0.984, 8.347, 23.59], [2.668, 8.163, 19.96], [5.453, 6.363, 15.378], [5.29, 3.214, 17.672], [8.936, 5.619, 14.712], [10.172, 1.07, 18.907], [0.205, 1.01, 14.456], [3.951, 2.858, 15.328], [1.56, 4.795, 18.582], [4.144, 5.153, 15.717], [8.323, 6.944, 15.929], [3.08, 1.241, 16.756], [7.404, 4.68, 14.3], [3.679, 9.855, 15.429], [5.092, 8.329, 19.608], [5.903, 5.565, 13.657], [0.89, 7.116, 14.438], [0.316, 2.191, 13.084], [0.204, 5.452, 14.244], [1.037, 9.853, 14.657], [8.118, 4.832, 19.742], [4.065, 7.511, 15.096]]}, "structure_after_r2SCAN": {"cell_angstrom": [10.5, 10.5, 29.0], "elements": "Si O Si O O O O O O Si O O Si O O O Si O O O Si O O O Si O O O O O Si O Si Si Si Si Si Si O O O O O Si Si O O O Si O O Si O Si Si O O Si O Si O O O O Si O O O O O Si O O Hf O O O O O O O O Hf Hf O Hf O O Hf O O O O O O O O O Hf Hf Hf Hf Hf Hf Hf O Hf O O O O O Hf Hf Hf Hf O O O Hf O O O Hf O O O Hf O O O O O Hf Hf O O O O Hf O Hf O O Al O O O Al Ac Al O Al O Al Ac O O O O Al O O O", "tags": "00101001100001000111111100000101000011100011011011010110011001000110111021122122111211212121211222121211122111121121221122221122221212211212122111111111111111111111", "positions_angstrom": [[4.132, 8.754, 6.108], [2.688, 8.373, 5.406], [8.732, 10.229, 12.541], [7.721, 10.191, 6.469], [8.58, 8.618, 12.434], [3.812, 10.216, 6.716], [1.936, 1.716, 6.226], [3.795, 3.052, 10.303], [9.386, 7.377, 15.591], [5.612, 3.394, 6.82], [0.353, 2.418, 8.316], [10.269, 0.332, 6.822], [8.254, 7.881, 8.643], [9.448, 2.792, 10.528], [8.756, 3.938, 8.078], [3.432, 5.638, 8.526], [9.342, 2.672, 8.909], [1.395, 1.999, 10.709], [2.427, 6.752, 12.28], [4.809, 1.118, 12.792], [3.677, 7.624, 11.702], [5.84, 4.692, 10.8], [6.173, 2.112, 10.716], [1.438, 6.066, 10.007], [0.407, 1.832, 6.778], [3.043, 1.366, 8.496], [9.001, 9.326, 8.626], [4.945, 4.82, 6.396], [0.233, 7.231, 5.727], [10.225, 6.909, 11.658], [9.237, 6.753, 6.166], [3.393, 7.859, 10.118], [8.638, 3.799, 6.451], [2.546, 6.866, 9.151], [3.883, 5.871, 6.971], [1.753, 7.31, 6.253], [1.08, 6.023, 11.592], [6.33, 1.499, 12.216], [3.34, 0.402, 10.792], [9.83, 2.774, 5.95], [2.514, 5.866, 6.076], [5.71, 3.415, 8.424], [7.206, 0.166, 12.123], [0.304, 7.596, 14.879], [7.04, 8.724, 6.25], [7.052, 2.515, 13.209], [9.263, 0.128, 13.988], [8.46, 1.379, 8.432], [5.377, 3.34, 10.016], [9.85, 0.374, 11.48], [4.424, 7.41, 6.996], [8.673, 7.273, 11.599], [5.634, 8.903, 5.446], [6.128, 5.688, 12.041], [-0.025, 1.911, 11.501], [9.16, 6.843, 7.789], [8.917, 5.226, 5.738], [2.832, 1.761, 10.035], [8.037, 7.405, 10.124], [3.354, 1.25, 6.927], [6.888, 8.104, 7.771], [0.755, 4.577, 12.199], [7.098, 3.296, 6.154], [4.581, 2.198, 6.416], [8.854, 0.055, 7.582], [2.373, 0.475, 13.428], [3.819, 9.04, 12.53], [1.863, 7.658, 7.873], [7.691, 6.118, 12.172], [5.108, 6.924, 11.923], [3.549, 0.161, 12.348], [8.114, 7.74, 5.503], [8.782, 0.354, 23.214], [5.92, 0.311, 17.237], [7.534, 1.914, 17.558], [5.974, 0.352, 23.264], [8.783, 3.856, 23.212], [7.505, 7.293, 19.506], [1.044, 2.103, 21.452], [3.539, 7.352, 23.215], [4.856, 8.818, 17.288], [2.468, 5.421, 17.521], [1.158, 7.136, 18.106], [10.078, 9.101, 22.841], [1.47, 7.381, 16.093], [3.82, 2.062, 19.052], [3.534, 0.359, 23.21], [1.124, 0.766, 15.725], [7.411, 0.353, 21.741], [4.987, 0.32, 19.191], [3.575, 5.602, 21.255], [1.764, 9.074, 18.013], [8.789, 7.354, 23.214], [2.404, 2.576, 17.573], [6.616, 6.803, 15.632], [3.531, 3.856, 23.216], [5.972, 3.852, 23.265], [3.568, 2.11, 21.255], [6.423, 3.727, 17.743], [4.828, 5.603, 22.841], [6.241, 7.382, 17.719], [2.162, 3.854, 21.739], [8.836, 1.885, 19.056], [8.914, 5.726, 19.151], [3.899, 5.541, 19.138], [6.294, 2.103, 21.451], [10.08, 5.603, 22.836], [0.157, 5.203, 18.373], [7.358, 9.184, 17.572], [7.676, 0.338, 19.716], [9.939, 7.573, 18.965], [8.82, 2.102, 21.257], [2.408, 5.534, 15.438], [1.277, 0.704, 17.722], [7.41, 3.853, 21.74], [3.631, 9.289, 18.977], [8.822, 9.102, 21.257], [0.724, 3.854, 23.262], [6.591, 4.115, 15.741], [8.649, 9.18, 19.093], [0.723, 0.352, 23.268], [5.98, 7.354, 23.266], [6.297, 9.102, 21.449], [4.823, 2.103, 22.839], [5.259, 5.53, 17.498], [5.279, 0.256, 15.443], [6.298, 5.604, 21.454], [4.83, 9.101, 22.839], [1.047, 9.104, 21.452], [3.573, 9.1, 21.258], [7.988, 5.642, 17.409], [8.823, 5.604, 21.254], [5.021, 3.801, 19.344], [2.166, 7.354, 21.741], [2.16, 0.354, 21.742], [0.121, 2.509, 18.424], [2.41, 3.926, 19.664], [1.05, 5.605, 21.447], [1.314, 3.869, 15.093], [10.074, 2.102, 22.841], [2.36, 0.535, 19.632], [7.415, 7.353, 21.742], [0.73, 7.352, 23.264], [2.388, 7.147, 19.618], [5.33, 5.563, 15.245], [5.066, 2.273, 17.35], [8.866, 4.692, 14.479], [9.907, 0.085, 18.457], [0.51, 0.431, 14.087], [3.422, 2.115, 15.278], [1.325, 3.844, 18.256], [3.99, 4.35, 15.254], [8.238, 6.062, 15.659], [3.338, 0.3, 17.311], [7.278, 3.887, 14.156], [3.363, 9.088, 15.28], [4.826, 7.37, 19.236], [5.964, 5.008, 13.517], [0.692, 6.153, 14.188], [0.149, 2.217, 13.099], [0.136, 4.347, 13.849], [0.805, 8.962, 14.21], [7.894, 3.846, 19.417], [3.977, 6.795, 14.996]]}, "run_times": ["melt and quench of 2 cells with the learned potential PET-MAD, 64 runs (164 atoms): 2,962 to 7,570 s each on 4 vCPUs (AMD EPYC).", "r²SCAN relaxation, 128 runs (164 atoms): 256 to 1,338 s each on 16 vCPUs (AMD EPYC, Intel Xeon).", "HSE06 single point, 4 runs (164 atoms): 573 to 1,251 s each on 16 vCPUs (AMD EPYC, Intel Xeon)."]}